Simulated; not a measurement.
{"formula": "TlFeO3", "space_group": "Pnma", "property": "relaxed structure and formation energy", "method": {"name": "r²SCAN+U (U = 2.5 eV on Fe)", "program": "our DFT code", "known_error": "On oxides and halides with a U in our tests, it missed measured formation enthalpies by 0.03 eV per atom and volumes by 1% on average. Its competing phases and elements may have used any of our builds. Put on one zero, their energies agreed within 0.13 meV per atom in nine of ten, but about one magnetic run in fifty ended in another state."}, "notes": ["A learned potential took the relaxation's first steps, and DFT finished it. No distortion of lower symmetry was looked for, except any that an order of spins or orbitals brings, so the crystal may be unstable against one.", "The values with spin–orbit coupling rest on a further run, with no atom moved and the spins started along c. All the others leave it out. In our tests on six compounds, our DFT code and VASP differed by 0.01 eV per atom on average in the coupling's effect on the formation energy.", "The hull is built from a list of measured and predicted phases of these elements, in the same method. Most of those were relaxed by a learned potential and then loosely by DFT, which in a few left the potential's cell as it was.", "The energies of the metals with a U, and of O₂, F₂ and Cl₂, each have a shift that is fitted to measured formation enthalpies.", "A label such as O1 counts that element's sites, in the structure's order.", "The formation energy is relative to hcp Tl, Fe's fitted energy and O₂'s fitted energy.", "Our list of phases has no other structure of this formula, so none was compared.", "In our tests on oxides, the gap in r²SCAN with a U missed measured ones by 0.5 eV on average, and was about as often too wide as too narrow.", "r²SCAN+U can choose the wrong magnetic order, or give one to a crystal that really has none."], "values": {"formation_energy_eV_per_atom": -1.257, "energy_above_hull_meV_per_atom": 30, "band_gap_eV": 0.73, "gap_is_direct": false, "least_direct_gap_eV": 1.07, "density_g_per_cm3": 8.94, "volume_Å3_per_atom": 11.44, "magnetic_order": "antiferromagnetic", "kind_of_order_is_decided_in_this_method": true, "net_moment_μB_per_formula_unit": 0.0, "formation_energy_with_spin_orbit_eV_per_atom": -1.237, "band_gap_with_spin_orbit_eV": 0.74, "dimensions_of_bonding": 3, "is_polar": false, "nearest_neighbours_Å": {"Fe–O": 2.01, "Tl–O": 2.23}, "neighbours": {"Tl": "8 O at 2.23 to 2.80 Å [1 more O at 3.23 Å]", "Fe": "6 O (4 at 2.01 and 2 at 2.07 Å) [FeO₆ octahedron, angles 86 to 94°]", "O1": "2 Fe at 2.07 Å and 2 Tl at 2.23 and 2.28 Å", "O2": "2 Fe at 2.01 Å (144° apart) and 3 Tl (1 at 2.23, 1 at 2.54 and 1 at 2.80 Å)"}, "shortest_distances_of_other_pairs_Å": {"Tl–Fe": 3.15, "Tl–Tl": 3.7, "Fe–Fe": 3.82}, "lowest_mixture_of_other_formulas": [{"formula": "Fe2O3", "space_group": "R-3c", "share_of_atoms": 0.5, "formation_energy_eV_per_atom": -1.703, "structure_is_from": "the Materials Project"}, {"formula": "Tl2O3", "space_group": "Ia-3", "share_of_atoms": 0.5, "formation_energy_eV_per_atom": -0.872, "structure_is_from": "the Materials Project"}], "energy_above_that_mixture_meV_per_atom": 30}, "measured": ["Measured at an unlisted temperature: a = 5.447 Å, b = 7.793 Å and c = 5.317 Å (Kim et al., Journal of Solid State Chemistry 161, 197, 2001; COD 1526633). The relaxed volume is 1.4% larger. In the measured cell, the relaxed fractional coordinates put every atom within 0.09 Å of its measured place.", "The measured Néel temperature is 560 K, by magnetic measurements (quoted by Presniakov et al., Journal of Physics Condensed Matter, 2006).", "Measured: volume 11.28 Å³/atom (diffraction)."], "structure": {"cell": {"a": 5.479, "b": 7.826, "c": 5.338}, "sites": [["Tl", "4c", 0.0504, 0.25, 0.4832], ["Fe", "4a", 0, 0, 0], ["O", "4c", 0.4467, 0.25, 0.6125], ["O", "8d", 0.1986, 0.5608, 0.6955]], "relaxed_in": "r²SCAN+U (U = 2.5 eV on Fe)", "before_relaxation": {"source": "a measured one from the Crystallography Open Database", "space_group": "Pnma", "cell": {"a": 5.447, "b": 7.793, "c": 5.317}, "sites": [["Tl", "4c", 0.0481, 0.25, 0.4856], ["Fe", "4a", 0, 0, 0], ["O", "4c", 0.442, 0.25, 0.605], ["O", "8d", 0.188, 0.553, 0.694]]}}, "notes_on_the_results": {"notes": ["Through its 8 O, Tl shares faces with 2 Fe, edges with 4 Tl and 4 Fe, and corners with 6 Tl and 2 Fe. Through its 6 O, Fe shares faces with 2 Tl, edges with 4 Tl, and corners with 2 Tl and 6 Fe (Fe–O–Fe 142 to 144°).", "The relaxed crystal is itself among the listed phases, and the Materials Project or the COD lists a sample in its space group.", "Occupations of the d shells' natural orbitals, out of 1 for each spin, with U = 2.5 eV on Fe: Fe, majority 1.00 × 3, 0.99 × 2 and minority 0.28, 0.27, 0.09, 0.08 × 2.", "The band gap is indirect, from the zone-boundary point k = (0, 0.5, 0.5) to Γ. The least direct gap lies at Γ. Here k is in the reciprocal axes of the conventional cell."]}, "run_times": {"relaxation_and_ground_state": ["Our DFT code, r²SCAN+U single point, 3 runs (20 atoms, 36 k-points, spin-polarised): 17 to 23 s each on 4 vCPUs (AMD EPYC), summing to 61 s.", "Our DFT code, r²SCAN+U single point, 23 runs (spin-polarised): from 11 s (20 atoms, 120 k-points, light settings) to 52 s (40 atoms, 75 k-points, light settings) on 16 vCPUs, summing to 8.4 min.", "Our DFT code, r²SCAN+U search for the lowest filling of the orbitals (20 atoms, 18 k-points, spin-polarised, light settings): 37 s on 4 vCPUs (AMD EPYC).", "Our DFT code, r²SCAN+U relaxation, 2 runs (20 atoms, spin-polarised, 5 steps): 18 s (90 k-points) and 25 s (180 k-points) on 16 vCPUs (AMD EPYC).", "Our DFT code, r²SCAN+U single point (20 atoms, 120 k-points, light settings): 28 s on 4 vCPUs (AMD EPYC).", "Our DFT code, r²SCAN+U single point with band energies, 3 runs (20 atoms, spin-polarised): from 11 s (72 k-points, bands at 15 k-points) to 34 s (180 k-points, bands at 181 k-points) on 16 vCPUs (AMD EPYC), summing to 62 s.", "Our DFT code, r²SCAN+U+SOC single point with band energies (20 atoms, 72 k-points, bands at 15 k-points): 90 s on 16 vCPUs (AMD EPYC).", "Together these used 3.3 vCPU-hours."]}}